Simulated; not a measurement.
{"formula": "Ti3MoPt", "space_group": "Cmcm", "property": "plasma frequency and Fermi velocity", "method": {"name": "r²SCAN", "program": "The DFT code and BoltzTraP2 26.3.1", "known_error": "In our tests on 28 metals, its plasma frequencies missed the measured ones by 13% in the median and were mostly too high, most of all in the magnets Fe and FeSn, at 1.7 and 2.6 times the measured."}, "notes": ["BoltzTraP2 interpolated the bands from 616 irreducible k-points. The sums over the Fermi surface are at 300 K, without spin–orbit coupling. The plasma frequency is Drude's, unscreened. All electrons are taken to have one mean free path λ, which isn't calculated. Correlations that make electrons heavier are left out."], "structure": {"cell": {"a": 4.429, "b": 15.888, "c": 4.43}, "sites": [["Ti", "4c", 0, 0.0545, 0.25], ["Ti", "4c", 0, 0.2498, 0.25], ["Ti", "4c", 0, 0.4446, 0.25], ["Mo", "4c", 0, 0.8491, 0.25], ["Pt", "4c", 0, 0.65, 0.25]], "relaxed_in": "r²SCAN", "starting_structure": "a calculated one from the Alexandria database"}, "values": {"plasma_frequency_eV": 3.26, "rms_fermi_velocity_1e5_m_per_s": 3.24, "resistivity_times_mean_free_path_1e-16_ohm_m2": 15.9, "lowest_plasma_frequency_eV": 1.74, "highest_plasma_frequency_eV": 3.83, "resistivity_times_mean_free_path_along_best_axis_1e-16_ohm_m2": 11.6, "resistivity_times_mean_free_path_along_worst_axis_1e-16_ohm_m2": 55.7}, "ground_state": {"method": "r²SCAN", "program": "dft", "energy_above_hull_meV_per_atom": 19, "magnetic_order": "none"}, "notes_on_the_results": {"notes": ["The plasma frequency is 3.83 eV along c, 3.77 along a and 1.74 along b, with a root mean square of 3.26. On their own k-mesh, these sums have 0.60 states per eV and atom at the Fermi level.", "The resistivity times λ is 11.6 × 10⁻¹⁶ Ω m² along a, 11.8 along c and 55.7 along b, with a harmonic mean of 15.9."]}, "run_times": {"this_property": ["r²SCAN single point with band energies, 5 runs (10 atoms, 280 k-points): from 10 s (bands at 112 k-points) to 21 s (bands at 616 k-points) on 16 vCPUs (AMD EPYC), summing to 80 s.", "BoltzTraP2, band interpolation and Boltzmann transport, 3 runs (10 atoms, 8 bands): from 4 s (112 irreducible k-points) to 5 s (616 irreducible k-points) on 4 vCPUs (AMD EPYC), summing to 13 s.", "Together these used 22 vCPU-minutes."]}}